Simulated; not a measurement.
{"formula": "N3S4O2F", "space_group": "P2_1/c", "property": "Bader charges", "method": {"name": "r²SCAN+rVV10, with Bader's analysis of the density", "program": "our DFT code", "known_error": "In our tests on over 100 crystals, our DFT code's and VASP's mean charges of an element differed by 0.01 e in the median, and by about 0.3 e at most, in perchlorates, where our DFT code's match a calculation with all the electrons."}, "notes": ["Sites are numbered by element in the order of the structure's list, and are given only where an element's atoms differ by 0.05 e or more.", "A Bader charge is not an oxidation state: in a salt it's usually smaller, and in an alloy it also counts how the atoms share the space.", "Our own script averages the atoms' charges, and gives any maximum of the density on a bond between two like atoms of a non-metal or metalloid to those atoms.", "The remaining notes are on the crystal's structure and ground state.", "In a crystal of molecules, the gap in r²SCAN+rVV10 was typically 35 to 45% narrower than by G₀W₀ in our tests."], "structure": {"cell": {"a": 7.832, "b": 5.245, "c": 16.455, "beta": 112.09}, "sites": [["N", "4e", 0.1134, 0.1683, 0.2234], ["N", "4e", 0.2234, 0.0019, 0.541], ["N", "4e", 0.294, 0.5635, 0.2134], ["S", "4e", 0.0323, 0.729, 0.8692], ["S", "4e", 0.1443, 0.5879, 0.1131], ["S", "4e", 0.2963, 0.182, 0.7707], ["S", "4e", 0.3447, 0.2486, 0.0483], ["O", "4e", 0.3181, 0.1614, 0.9625], ["O", "4e", 0.3432, 0.0722, 0.1146], ["F", "4e", 0.4542, 0.6358, 0.914]], "relaxed_in": "r²SCAN+rVV10", "starting_structure": "a measured one from the Crystallography Open Database"}, "values": {"mean_charges_e": {"N": -1.52, "S": 2.0, "O": -1.36, "F": -0.73}, "charges_of_unlike_sites_e": {"N1": -1.45, "N2": -1.63, "N3": -1.47, "S1": 0.76, "S2": 1.6, "S3": 1.79, "S4": 3.86}, "mean_basin_volumes_Å3": {"N": 16.1, "S": 14.8, "O": 17.0, "F": 14.8}}, "ground_state": {"method": "r²SCAN+rVV10", "program": "our DFT code", "energy_above_hull_meV_per_atom": 308, "magnetic_order": "none"}, "notes_on_the_results": {"notes": ["The remaining notes are on the crystal's structure and ground state.", "Its volume ends 5% smaller than in the measured structure from which it began. The calculation leaves out thermal and zero-point expansion."]}, "run_times": {"this_property": ["Our DFT code, r²SCAN+rVV10 single point with Bader charges (40 atoms, 72 k-points): 44 s on 16 vCPUs (Intel Xeon)."]}}